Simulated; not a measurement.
{"formula": "MnIn2OsO8", "space_group": "Cmmm", "property": "relaxed structure and formation energy", "method": {"name": "r²SCAN+U (U = 1.7 eV on Mn)", "program": "dft", "known_error": "On oxides and halides with a U in our tests, it missed measured formation enthalpies by 0.03 eV per atom and volumes by 1% on average. Its competing phases and elements may have used any of our builds. Put on one zero, their energies agreed within 0.13 meV per atom in nine of ten, but about one magnetic run in fifty ended in another state."}, "notes": ["A learned potential took the relaxation's first steps, and DFT finished it. No distortion of lower symmetry was looked for, except any that an order of spins or orbitals brings, so the crystal may be unstable against one.", "The values with spin–orbit coupling rest on a further run, with no atom moved and the spins started along c. All the others leave it out.", "The hull is built from a list of measured and predicted phases of these elements, in the same method. Most of those were relaxed by a learned potential and then loosely by DFT, which in a few left the potential's cell as it was.", "The energies of the metals with a U, and of O₂, F₂ and Cl₂, each have a shift that is fitted to measured formation enthalpies.", "A label such as O1 counts that element's sites, in the structure's order.", "Our list of phases has no other structure of this formula, so none was compared.", "Its gap is called direct or indirect in the zone of the magnetic cell, which is twice as large as the crystal's primitive cell and folds its bands.", "Its two gaps alone don't show whether spin–orbit coupling has inverted the bands.", "The magnetic orders were compared without spin–orbit coupling, which is strong on Os, and can change which is lowest.", "r²SCAN+U can choose the wrong magnetic order, or give one to a crystal that really has none."], "caution": "Some of these results are doubtful; see the notes after them.", "structure": {"cell": {"a": 6.518, "b": 6.851, "c": 6.419}, "sites": [["Mn", "2a", 0, 0, 0], ["In", "4l", 0, 0.5, 0.2438], ["Os", "2d", 0, 0, 0.5], ["O", "4g", 0.2866, 0, 0], ["O", "4h", 0.2863, 0, 0.5], ["O", "8n", 0, 0.1813, 0.2799]], "relaxed_in": "r²SCAN+U (U = 1.7 eV on Mn)", "before_relaxation": {"source": "a calculated one from the Alexandria database", "space_group": "Cmmm", "cell": {"a": 6.616, "b": 6.987, "c": 6.5}, "sites": [["Mn", "2a", 0, 0, 0], ["In", "4l", 0, 0.5, 0.2444], ["Os", "2d", 0, 0, 0.5], ["O", "4g", 0.2886, 0, 0], ["O", "4h", 0.2876, 0, 0.5], ["O", "8n", 0, 0.1805, 0.2821]]}}, "values": {"formation_energy_eV_per_atom": -1.594, "energy_above_hull_meV_per_atom": 77, "band_gap_eV": 0.09, "gap_is_direct": false, "least_direct_gap_eV": 0.14, "density_g_per_cm3": 6.98, "volume_Å3_per_atom": 11.94, "magnetic_order": "antiferromagnetic", "kind_of_order_is_decided_in_this_method": false, "net_moment_μB_per_formula_unit": 0.0, "formation_energy_with_spin_orbit_eV_per_atom": -1.594, "band_gap_with_spin_orbit_eV": 0.12, "dimensions_of_bonding": 3, "is_polar": false, "nearest_neighbours_Å": {"Mn–O": 1.87, "Os–O": 1.87, "In–O": 2.09}, "neighbours": {"Mn": "6 O (2 at 1.87 and 4 at 2.18 Å, the nearest two 180° apart) [MnO₆ octahedron, uneven bonds, angles 69 to 111°]", "In": "6 O (2 at 2.09, 2 at 2.16 and 2 at 2.20 Å) [InO₆ octahedron, angles 81 to 98°]", "Os": "6 O (2 at 1.87 and 4 at 1.88 Å) [OsO₆ octahedron, angles 83 to 97°]", "O1": "1 Mn at 1.87 Å and 2 In at 2.09 Å", "O2": "1 Os at 1.87 Å and 2 In at 2.16 Å", "O3": "1 Os at 1.88 Å, 1 Mn at 2.18 Å and 1 In at 2.20 Å"}, "shortest_distances_of_other_pairs_Å": {"In–In": 3.13, "Mn–Os": 3.21, "Mn–In": 3.62, "In–Os": 3.65}, "lowest_mixture_of_other_formulas": [{"formula": "Mn2In2O7", "space_group": "Fd-3m", "share_of_atoms": 0.344, "formation_energy_eV_per_atom": -1.908, "structure_is_from": "the Materials Project"}, {"formula": "In2O3", "space_group": "Ia-3", "share_of_atoms": 0.26, "formation_energy_eV_per_atom": -1.94, "structure_is_from": "the Materials Project"}, {"formula": "OsO4", "space_group": "C2/c", "share_of_atoms": 0.208, "formation_energy_eV_per_atom": -1.141, "structure_is_from": "the Materials Project"}, {"formula": "MnOs2O6", "space_group": "P4_2/mnm", "share_of_atoms": 0.188, "formation_energy_eV_per_atom": -1.452, "structure_is_from": "our own calculations"}], "energy_above_that_mixture_meV_per_atom": 77}, "notes_on_the_results": {"notes": ["Through its 6 O, Mn shares edges with 2 Os, and corners with 8 In. Through its 6 O, In shares edges with 2 In, and corners with 4 Mn and 4 Os. Through its 6 O, Os shares edges with 2 Mn, and corners with 8 In.", "The formation energy is relative to Mn's fitted energy, tetragonal In, hcp Os and O₂'s fitted energy.", "The magnetic order is undecided, since the lowest states are too close to rank with confidence.", "Occupations of the d shells' natural orbitals, out of 1 for each spin, with U = 1.7 eV on Mn: Mn, majority 0.99 × 4, 0.51 and minority 0.21, 0.12, 0.10, 0.07, 0.02.", "The electrons with a U may settle in several states, and this is the lowest that a search found in this cell.", "The crystal has moments on Os, which has no U, and in our tests on such compounds so narrow a gap in r²SCAN+U was typically a seventh of HSE06's."]}, "run_times": {"relaxation_and_ground_state": ["The learned potential PET-OMat, first guess at the structure, which DFT may not use (12 atoms): 16 s on 4 vCPUs (Intel Xeon).", "r²SCAN+U single point, 8 runs (spin-polarised): from 6 s (12 atoms, 72 k-points) to 19 s (12 atoms, 256 k-points, light settings) on 4 vCPUs, summing to 96 s.", "r²SCAN+U single point, 7 runs (spin-polarised): from 7 s (24 atoms, 96 k-points, light settings) to 39 s (24 atoms, 320 k-points) on 16 vCPUs (Intel Xeon), summing to 1.9 min.", "r²SCAN+U search for the lowest filling of the orbitals, 2 runs (spin-polarised, light settings): 8 s (12 atoms, 3×3×3 k-mesh) and 14 s (24 atoms, 12 k-points) on 4 vCPUs.", "r²SCAN+U relaxation, 2 runs (12 atoms, spin-polarised): 10 s (256 k-points, 2 steps) and 13 s (144 k-points, 6 steps) on 16 vCPUs.", "r²SCAN+U single point (12 atoms, 192 k-points, spin-polarised, light settings): 3.3 min on 4 vCPUs (Intel Xeon).", "r²SCAN+U single point, 2 runs (24 atoms, 96 k-points, spin-polarised, light settings): 67 s to 2.1 min each on 16 vCPUs (Intel Xeon).", "r²SCAN+U single point with band energies, 5 runs (24 atoms, spin-polarised): from 12 s (40 k-points, bands at 15 k-points) to 49 s (320 k-points, bands at 122 k-points) on 16 vCPUs, summing to 2.3 min.", "r²SCAN+U+SOC single point with band energies, 2 runs (24 atoms, 40 k-points): 24 s (bands at 15 k-points) and 40 s (with a search for the band edges over many further k-points) on 16 vCPUs.", "Together these used 2.7 vCPU-hours."]}}